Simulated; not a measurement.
{"formula": "RbLi3S2", "space_group": "C2/m", "property": "band gap", "method": {"name": "HSE06, without phonons or spin–orbit coupling, but for the values that name the coupling", "program": "dft", "known_error": "In our tests on crystals other than halides to which it gave 4 to 6 eV, HSE06 missed 14 measured band gaps by 0.4 eV on average, nearly always too narrow, and 28 edges of absorption by as much, either way."}, "notes": ["Coordinates of k are in the reciprocal axes of the conventional cell."], "values": {"band_gap_eV": 4.14, "gap_type": "direct", "valence_top_at": "Γ", "conduction_bottom_at": "Γ", "least_direct_gap_eV": 4.14, "band_gap_with_spin_orbit_eV": 4.14}, "structure": {"cell": {"a": 15.947, "b": 4.149, "c": 8.259, "beta": 114.63}, "sites": [["Rb", "4i", 0.1307, 0, 0.0456], ["Li", "4i", 0.0602, 0, 0.3915], ["Li", "4i", 0.3122, 0, 0.5442], ["Li", "4i", 0.4, 0, 0.3586], ["S", "4i", 0.1956, 0, 0.657], ["S", "4i", 0.4774, 0, 0.7312]], "relaxed_in": "r²SCAN", "starting_structure": "a calculated one, made by putting other elements into a structure from the Materials Project or the Crystallography Open Database and relaxing it with the learned potential PET-OMat"}, "ground_state": {"method": "r²SCAN", "program": "dft", "energy_above_hull_meV_per_atom": 41, "band_gap_eV": 3.73, "magnetic_order": "none"}, "notes_on_the_results": {"notes": ["The valence bands are as high at a point near k = (0.48, 0.16, −0.03), to within 0.01 eV.", "Spin–orbit coupling doesn't change the gap in r²SCAN on this structure, and so is taken not to change HSE06's."]}, "run_times": {"this_property": ["HSE06 single point with band energies (12 atoms, 30 k-points, bands at 6 k-points): 8 s on 16 vCPUs (AMD EPYC).", "r²SCAN+SOC single point with band energies (12 atoms, 48 k-points, with a search for the band edges over many further k-points): 15 s on 16 vCPUs (Intel Xeon).", "Together these used 6.1 vCPU-minutes.", "Of these, the runs added for a study of the band edges with spin–orbit coupling (methods run: r²SCAN+SOC) used 4.0 vCPU-minutes.", "A calculation may also rest on runs that weren't added for it."]}}